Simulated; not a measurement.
{"film": "Mo", "face": "Mo(110)", "precursor": "MoO2I2", "co_reactants": ["O2", "CH3OH"], "about": "A calculated cycle of thermal atomic layer deposition (ALD), in growth on one face of the film itself, so it says nothing of nucleation on another material. Its values are calculated, and use a measurement only where they say so. The precursor and the process may never have been tried, and volatility wasn't calculated. * marks an adsorbed species, (g) a gas and (s) a solid. Formulas show which atoms are joined, and no multiple bonds.", "caveat": "In rev-vdW-DF2's tests of this slab with Cl, CO and an adatom, a finer k-mesh than the energies' moved an energy of adsorption by up to 0.03 eV (1.5%), a wider cell (where the site was the same) by 0.02 eV (0.8%), and more held layers by 0.02 eV (0.9%), where the percentages are of those energies' mean size.", "series": ["Thermal ALD on Mo(110) with O2 and then CH3OH, in which the metal's precursor changes", "Thermal ALD on Mo(110) from MoO2I2, in which the co-reactant changes", "Thermal ALD from MoO2I2 and O2 and then CH3OH, in which the film or its face changes"], "conditions": "MoO2I2 at 10 Pa for 2 s, then O2 at 100 Pa for 10 s, then CH3OH at 100 Pa for 10 s, each followed by 5 s in vacuum.", "method": {"slab": "The slab was cut from the crystal at rev-vdW-DF2's lattice (a = 3.149 Å), and is 6.7 Å thick, with its lowest 50% of atoms held.", "dft": "Plane-wave PAW DFT in our DFT code. Each adsorbed fragment and each step was calculated alone on a slab about 11 to 14 Å wide. Learned potentials proposed poses and paths, and rev-vdW-DF2 gave the structures and the adsorbates' harmonic vibrations. r²SCAN+rVV10, optB88-vdW and RPBE are single points on those. optB88-vdW is close kin to rev-vdW-DF2, so their agreement shows little. RPBE has no dispersion, and can leave a molecule unbound on those structures, which acts as a false barrier to its landing, so its kinetics means little for bulky precursors.", "network": "The steps were listed by rule: the loss of each ligand, the scissions of small fragments, chosen transfers of H and of ligands, and the ways to volatile products. A step outside that list may be faster. A metal complex or silane that any of our cycles doses is taken only in the pose in which it lands, even where a step makes it on the face. Some have a form that is lower by 0.2 to about 2 eV, so such a step can be far too slow. No step here joins C* to C2*, which can matter. ", "rates": "Harmonic transition-state theory, on the adsorbates' own modes less a saddle's lowest, with those under 50 cm⁻¹ raised to that, and ideal gases with their full entropy. There's no tunnelling, and equivalent paths count once. Diffusion and a molecule's landing in its adsorbed state are assumed to have no barrier. An atom joins or leaves a solid, with no barrier, as a bare adatom. On a flat face a lone one usually lies well above the solid, so the last ligand may leave more easily at a real step or island. A metal atom can also do so with one of the face's O, as at a kink, and in a further run with one halogen. Either can give etching, which may or may not be real. Where DFT's layers of a compound film's own elements, or of Al or Zn, gather into islands, atoms also pass straight between those and the solids, which can speed etching as well as growth, though a step's values are a lone adatom's. Other atoms first have to leave theirs.", "simulation": "Our own mean-field rate equations, with 15 sites a nm² and nothing fitted to measurements, ran from the clean face for up to 100 cycles. Residues can go on building up for thousands, so even a growth that isn't marked as still changing may later fall, or stop. By-products never return, one with a metal, Si or B but no C or H leaves no faster than its vapour pressure in that functional allows (where it isn't also a reactant, and the calculated solids and 100 Pa of O2 can make it up; RPBE's is often many powers of ten above the others', and can give false etching), and the face keeps its structure. In a cycle, residues stay on top and block the face, and a solid that their chemical potentials favour is only noted. The precursor was also run by itself, on the steps that all its cycles on this face share, and once more with its metal's carbides, nitrides, oxides and phosphides free to grow and one atomic layer of the film within reach. Any carbon of its own can also become graphite, with no barrier, in a third such run, and in no other. In those three its own O, and its N except on a nitride, are crowded as its other fragments are. No other solid has a surface of its own, so the model can miss the growth of an oxide that ends a real window. The cycles ended sooner only where they repeated exactly, or were very slow to integrate. Any others are marked as still changing if their deposit varied by over 5% plus 0.005 atoms a nm² in the last 30, unless they swing. A swing's mean can depend on the time steps. Bare foreign adatoms that are under 1e-20 a site name no solid, unless the face also holds islands of them, or bare carbon chains. A gas whose solids weren't calculated is assumed to have another halide's vapour pressure: MoOI4 takes MoOBr4's. In rev-vdW-DF2 at 300 °C, 37 pairs of one metal's like chlorides, bromides and iodides, of which at least one was under 100 Pa, differed by a mean 0.8 powers of ten (6% of the free energy of vaporisation), and Mo's and Rh's fluorides by up to 4.", "crowding": "A fragment's binding weakens as in DFT's layers of it, or of one with the same two or more atoms other than H, and steeply beyond the densest, which a small cell can make too sharp for a large ligand. Any other, and NH3, is raised by the layer's spreading pressure times its van der Waals footprint, and if it's volatile by at most its binding. Any attraction in DFT's layers is left out, unless single atoms gather into islands. A gas with a calculated vapour pressure counts as volatile above 1e-4 Pa, a sharp switch that can itself start or stop the growth. Only this cycle's own layers lend their curves, so another cycle on this face may crowd the same fragment differently. A molecule that may lie on top of the layer takes almost no room, so one that evaporates slowly can pile up past a layer. A metal complex's saddle is raised as its reactants are, and any other by the mean of its two sides. There are no hydrogen bonds between unlike species, so NH3 and H2O are hindered too much. In 5678 of our rev-vdW-DF2 calculations of a fragment or a saddle in a layer of another, made after this rule was chosen, the mean rise was 0.52 eV, and 0.80 eV by this rule, whose mean error was 0.50 eV (77% of the rises' mean size). 40% of those layers were of O, CO, Cl or F, and 75% on pure metals. A full layer can jam, since a step's products need their whole size in it, which can give a false lack of growth. Growth can be very sensitive to those sizes: making one residue 7% smaller cut one cycle's a hundredfold, and giving fragments that differ only in H their own sizes, in place of one, moved some onsets by over 200 K, in several functionals alike. The model also assumes that H crowds only H, that bare metal atoms crowd only each other, that a co-reactant's own O, N, halogen, Si, B, Al or Zn species crowd only each other (but for O beside a halide or oxide precursor), and that all the rest crowd each other. In DFT's layers those groups do crowd each other. The assumption stands in for a real layer's defects and for reactions on top of it, so the groups' amounts can add up to more than a real face holds. One further run has a single group."}, "checks_against_measurements": ["This model missed our pass mark against published processes (70% of each outcome right, and temperatures within 50 K, better than guessing their median and 75% in order). So did an earlier version, whose cases guided its changes. It ran at its own doses, on flat faces, and is fitted to no case, but wasn't built blind to any. Growth counted, self-limited or not, at any temperature that the paper tried, unless one foreign solid stayed favoured. The figures are rev-vdW-DF2's. Its new cases are too few for a pass. Of 6 processes that grew the metal, it grew it in 3, but all of those are just old cases with one more dose. In 6 that grew an oxide or a nitride, it grew no metal, but nothing else either. For 7 precursors, its temperatures of decomposition were a mean 219 K from the published ones (42% of the absolute temperature; +162 K with its sign), or 120 K (23%; +40 K) if their carbon can become graphite, against 85 K for guessing their median. Many of the published ones are only upper bounds, and one is disputed. On the old cases, which are no test of the changes, it grew the metal in 19 of the 24 that did (RPBE in 4, and rev-vdW-DF2 in 2 if every adsorbate crowds every other), and wrongly in 3 of the 11 that didn't. It was off by 78 K (16%; +58 K) in 18 lowest reported temperatures of growth, against 47 K for guessing, and by 267 K (50%; +255 K) in 8 of decomposition, or 126 K (24%; +37 K) with graphite, against 86 K. Temperatures outside 50 to 650 °C count as those ends, and without graphite 9 of the 15 precursors didn't decompose below 650 °C. Most of the processes that grew the metal burn the ligands of Ru, Rh or Ir, and none confirms the model's growth from a chloride, or of a silicide or an aluminide.", "Against the tabulated enthalpies of 26 whole reactions of 12 precursors (halides, carbonyls and RuO₄), for each molecule of precursor, the mean absolute error was 1.57 eV (47% of the mean size) in rev-vdW-DF2, 1.59 (47%) in r²SCAN+rVV10, 1.94 (57%) in optB88-vdW and 1.76 (52%) in RPBE. Every one was too far uphill in every method, so the methods' spread doesn't show this error. VASP repeated three of them in all but RPBE, and was a further 0.05 to 0.36 eV uphill (2% to 13% of the error). In rev-vdW-DF2, 93 differences between them of over 0.3 eV (5.1 on average) were 15% off, and 95% had the right sign. So rev-vdW-DF2 missed our pass mark (0.5 eV and 15%). For 3 that burn two precursors' ligands, the mean absolute error was 5.53 eV (8.9% of the mean size) in rev-vdW-DF2, 4.46 (7.1%) in r²SCAN+rVV10, 5.67 (9.1%) in optB88-vdW and 4.88 (7.8%) in RPBE. So rev-vdW-DF2 missed our pass mark (the same).", "Against 15 barriers of small molecules on Ru, Rh, Ir and NiAl, derived from measurements (three are those of functionals that match molecular beams, one of them RPBE), the mean absolute error was 0.41 eV (46% of the mean size) in rev-vdW-DF2, 0.50 (55%) in r²SCAN+rVV10, 0.35 (39%) in optB88-vdW and 0.16 (18%) in RPBE. On average rev-vdW-DF2 put the 7 from the gas 0.56 eV (77%) too low, the 5 splittings on the surface 0.29 eV (31%) too low and the 3 recombinations 0.28 eV (22%) too high. In rev-vdW-DF2, 29 differences between them of over 0.2 eV (0.87 on average) were 58% off, and 86% had the right sign. So rev-vdW-DF2 missed our pass mark (0.2 eV and 25%, with differences under 50% off and 85% right in sign). RPBE met it. Trends between faces are barely tested. No measured case had a halogen, a precursor or a large ligand, or was on Mo or a silicide.", "Against 9 binding energies of H, O and small molecules on Ru, Rh and Ir, derived from measurements, the mean absolute error was 0.33 eV (29% of the mean size) in rev-vdW-DF2, 0.49 (43%) in r²SCAN+rVV10, 0.33 (29%) in optB88-vdW and 0.29 (25%) in RPBE. In rev-vdW-DF2, all of them were too strong. RPBE's error is mostly that of NH₃ and two alkanes, which it binds too weakly or not at all. In rev-vdW-DF2, 7 differences between them of over 0.2 eV (0.61 on average) were 25% off, and 100% had the right sign. So rev-vdW-DF2 missed our pass mark (0.2 eV and 25%, with differences under 50% off and 85% right in sign). Trends between faces are barely tested. No measured case had a halogen, a precursor or a large ligand, or was on Mo or a compound."], "this_network": {"fragments": 57, "steps": {"with a saddle": 103, "with no saddle on their lowest proposed path": 2, "with an estimated top": 4, "dropped, since a fragment of theirs falls apart by itself": 4, "left out for want of a value": 1}, "layers": 11, "left_out": ["MoI* + H* → Mo* + HI*"]}, "how_steps_are_given": "Each functional's list is the reaction energy and the barrier (electronic, in eV), and log10 of the rate constant per second at 200, 300 and 400 °C. All are for the bare face, and count from reactants that lie apart, so crowding changes them. A rate is the constant times each reactant's coverage, and a landing's is for one site at its dose's pressure. The bonds and the prefactor are rev-vdW-DF2's, and the prefactor goes with the electronic barrier at 300 °C. The lists of fastest steps rank only scissions, chosen transfers and desorption, and not additions or most other reverse steps, which may be faster.", "cycle": {"simulation": "rev-vdW-DF2's at 400 °C", "outcome": "no growth of Mo, with solid MoO2 favoured", "route": "A closed route for one unit of film, which doesn't run at any useful rate. It's pieced together from the commonest steps in any of that simulation's cycles, with a preference for taking up a co-reactant and for ordinary by-products. On balance this route takes up no O2.", "net": {"reaction": "MoO2I2(g) + CH3OH(g) → Mo(s) + HCHO(g) + O2(g) + 2 HI(g)", "electronic energy, and free energy at 200, 300 and 400 °C with each gas at 1 bar, in eV": {"rev-vdW-DF2": [6.59, 5.02, 4.76, 4.51], "r²SCAN+rVV10": [6.71, 5.14, 4.88, 4.63], "optB88-vdW": [6.79, 5.22, 4.97, 4.71], "RPBE": [6.63, 5.06, 4.8, 4.54]}, "agreement": "The functionals agree on the sign at 300 °C, where they differ by up to 0.21 eV, or 4% of its mean size.", "by_other_methods": {"about": "Enthalpy at 298 K, partly from measurement. The gases and the solid's free atoms are in each method, in Gaussians, with rev-vdW-DF2's vibrations. The atoms condense by their elements' measured enthalpies of sublimation (CRC Handbook, 2000), and a compound forms from its elements in rev-vdW-DF2. It has no spin–orbit coupling, whose lowering of a heavy atom would put deposition further downhill. No rate or simulation uses it. Against the tabulated enthalpies of 12 reductions of gaseous halides and oxides by H₂, the mean absolute error was 0.46 eV (20% of the mean size) in ωB97M-V, 0.55 (23%) in ωB97M(2) and 0.35 (15%) in CCSD(T). So ωB97M-V missed our pass mark (0.5 eV and 15%). On the 26 reactions by which the slabs' methods were checked, the mean absolute error was 0.72 eV (21% of the mean size) in ωB97M-V, 0.85 (25%) in ωB97M(2) and 0.32 (9.4%) in CCSD(T). On the 3 that burn ligands, the mean absolute error was 1.68 eV (2.7% of the mean size) in ωB97M-V, 1.68 (2.7%) in ωB97M(2) and 0.32 (2.1%) in CCSD(T) (on the 1 that gave a value). No scored case had Rh or Ir.", "enthalpy_at_25_°C_eV": {"CCSD(T)": 5.47, "ωB97M-V": 4.72, "ωB97M(2)": 5.9}}}, "doses": [{"dose": "MoO2I2", "sum": "MoO2I2(g) + 2 H* → Mo(s) + 2 HI(g) + 2 O*", "steps": [{"step": "MoO2I2(g) → MoO2I2*", "rev-vdW-DF2": [-6.28, 0.0, 3.6, 3.6, 3.5], "r²SCAN+rVV10": [-7.0, 0.0, 3.6, 3.6, 3.5], "optB88-vdW": [-6.14, 0.0, 3.6, 3.6, 3.5], "RPBE": [-4.01, 0.0, 3.6, 3.6, 3.5]}, {"step": "MoO2I2* → MoO2I* + I*", "rev-vdW-DF2": [-0.36, 0.35, 9.0, 9.6, 10.1], "r²SCAN+rVV10": [-0.3, 0.39, 8.6, 9.3, 9.8], "optB88-vdW": [-0.38, 0.29, 9.6, 10.2, 10.5], "RPBE": [-0.38, 0.33, 9.2, 9.8, 10.3], "bonds_at_the_saddle": "Mo–I 3.85 Å", "log10_prefactor": 12.7}, {"step": "MoO2I* → MoO2* + I*", "rev-vdW-DF2": [-0.18, 0.1, 11.1, 11.3, 11.4], "r²SCAN+rVV10": [-0.19, 0.12, 10.9, 11.1, 11.3], "optB88-vdW": [-0.18, 0.08, 11.4, 11.5, 11.6], "RPBE": [-0.21, 0.06, 11.5, 11.6, 11.7], "bonds_at_the_saddle": "Mo–I 4.12 Å", "log10_prefactor": 12.2}, {"step": "MoO2* → MoO* + O*", "rev-vdW-DF2": [0.02, 10.8, 11.1, 11.3], "r²SCAN+rVV10": [-0.01, 10.8, 11.1, 11.3], "optB88-vdW": [-0.01, 0.15, 11.0, 11.3, 11.5], "RPBE": [-0.07, 0.07, 11.8, 11.9, 12.0], "bonds_at_the_saddle": "Mo–O 3.15 Å", "log10_prefactor": 12.6}, {"step": "MoO* → Mo(s) + O*, as at a kink, with no saddle by assumption", "reaction_energy_eV": {"rev-vdW-DF2": -1.58, "r²SCAN+rVV10": -1.63, "optB88-vdW": -1.51, "RPBE": -1.52}}, {"step": "H* + O* → OH*", "times": "2", "rev-vdW-DF2": [1.12, 1.76, -4.9, -1.6, 0.7], "r²SCAN+rVV10": [1.17, 1.86, -5.9, -2.5, 0.0], "optB88-vdW": [1.12, 1.82, -5.4, -2.1, 0.3], "RPBE": [1.11, 1.74, -4.6, -1.4, 0.8], "bonds_at_the_saddle": "O–H 1.16 Å", "log10_prefactor": 13.9}, {"step": "OH* + I* → HI* + O*", "times": "2", "rev-vdW-DF2": [1.33, 1.43, -0.7, 1.7, 3.4], "r²SCAN+rVV10": [1.49, 1.59, -2.4, 0.3, 2.2], "optB88-vdW": [1.32, 1.44, -0.8, 1.6, 3.3], "RPBE": [1.26, 1.45, -0.9, 1.5, 3.2], "bonds_at_the_saddle": "I–H 1.75 Å, H–O 1.74 Å", "log10_prefactor": 14.3}, {"step": "HI* → HI(g)", "times": "2", "rev-vdW-DF2": [0.91, 0.91, 5.8, 7.4, 8.5], "r²SCAN+rVV10": [1.01, 1.01, 4.8, 6.6, 7.8], "optB88-vdW": [0.89, 0.89, 6.1, 7.6, 8.7], "RPBE": [0.32, 0.32, 12.2, 12.6, 12.9], "log10_prefactor": 15.4}]}, {"dose": "O2", "sum": "2 O* → O2(g)", "steps": [{"step": "2 O* → O2*, with no saddle by assumption", "note": "Many starts of O2* fell apart as they relaxed on the learned potential PET-MAD, so the simulation lets it split and rejoin with no saddle, beside any path that has one. DFT didn't test that.", "reaction_energy_eV": {"rev-vdW-DF2": 6.85, "r²SCAN+rVV10": 7.38, "optB88-vdW": 6.89, "RPBE": 6.29}}, {"step": "O2* → O2(g)", "rev-vdW-DF2": [1.65, 1.65, -1.2, 1.7, 3.7], "r²SCAN+rVV10": [1.42, 1.42, 1.2, 3.7, 5.4], "optB88-vdW": [1.7, 1.7, -1.8, 1.2, 3.3], "RPBE": [1.24, 1.24, 3.1, 5.3, 6.8], "log10_prefactor": 16.2}]}, {"dose": "CH3OH", "sum": "CH3OH(g) → HCHO(g) + 2 H*", "steps": [{"step": "CH3OH(g) → CH3OH*", "rev-vdW-DF2": [-0.84, 0.0, 5.2, 5.1, 5.1], "r²SCAN+rVV10": [-0.96, 0.0, 5.2, 5.1, 5.1], "optB88-vdW": [-0.87, 0.0, 5.2, 5.1, 5.1], "RPBE": [-0.27, 0.0, 4.4, 4.1, 4.0]}, {"step": "CH3OH* → CH3O* + H*", "rev-vdW-DF2": [-1.57, 0.25, 11.6, 11.7, 11.9], "r²SCAN+rVV10": [-1.69, 0.25, 11.5, 11.7, 11.8], "optB88-vdW": [-1.58, 0.28, 11.2, 11.4, 11.6], "RPBE": [-1.29, 0.41, 9.8, 10.3, 10.6], "bonds_at_the_saddle": "O–H 1.18 Å", "log10_prefactor": 13.9}, {"step": "CH3O* → HCHO* + H*", "rev-vdW-DF2": [-0.23, 0.88, 5.1, 6.4, 7.4], "r²SCAN+rVV10": [-0.32, 0.88, 5.0, 6.3, 7.3], "optB88-vdW": [-0.11, 0.96, 4.1, 5.7, 6.7], "RPBE": [-0.08, 0.97, 4.0, 5.6, 6.6], "bonds_at_the_saddle": "C–H 1.55 Å", "log10_prefactor": 14.1}, {"step": "HCHO* → HCHO(g)", "rev-vdW-DF2": [2.39, 2.39, -7.8, -3.4, -0.4], "r²SCAN+rVV10": [2.68, 2.68, -10.8, -5.9, -2.5], "optB88-vdW": [2.33, 2.33, -7.1, -2.9, 0.0], "RPBE": [1.57, 1.57, 1.0, 3.8, 5.8], "log10_prefactor": 17.6}]}]}, "competing_reactions": {"fastest_steps_of_each_reactant_and_ligand": {"MoO2I2*": [{"step": "MoO2I2* → MoO2* + 2 I*, with no saddle by assumption", "note": "Many starts of MoO2I2* fell apart as they relaxed on the learned potential PET-MAD, so the simulation lets it split and rejoin with no saddle, beside any path that has one. DFT didn't test that.", "reaction_energy_eV": {"rev-vdW-DF2": -0.54, "r²SCAN+rVV10": -0.49, "optB88-vdW": -0.56, "RPBE": -0.6}}, {"step": "MoO2I2* → MoO2I* + I*", "values": "as above"}, {"step": "MoO2I2* → MoOI2* + O*", "rev-vdW-DF2": [-0.27, 0.42, 8.5, 9.2, 9.8], "r²SCAN+rVV10": [-0.24, 0.45, 8.2, 9.0, 9.6], "optB88-vdW": [-0.32, 0.4, 8.7, 9.4, 10.0], "RPBE": [-0.33, 0.38, 8.9, 9.6, 10.1], "bonds_at_the_saddle": "Mo–O 2.69 Å", "log10_prefactor": 12.9}, {"step": "MoO2I2* → MoO2I2(g)", "rev-vdW-DF2": [6.28, 6.28, -47.5, -35.9, -27.9], "r²SCAN+rVV10": [7.0, 7.0, -55.2, -42.3, -33.3], "optB88-vdW": [6.14, 6.14, -46.0, -34.7, -26.9], "RPBE": [4.01, 4.01, -23.3, -16.0, -10.9], "log10_prefactor": 19.3}], "O2*": [{"step": "O2* → 2 O*", "rev-vdW-DF2": [-6.85, 0.08, 11.6, 11.7, 11.8], "r²SCAN+rVV10": [-7.38, 0.05, 11.9, 12.0, 12.1], "optB88-vdW": [-6.89, 0.08, 11.6, 11.8, 11.9], "RPBE": [-6.29, 0.14, 11.0, 11.2, 11.4], "bonds_at_the_saddle": "O–O 1.30 Å", "log10_prefactor": 12.4}, {"step": "O2* → O2(g)", "values": "as above"}], "CH3OH*": [{"step": "CH3OH* → CH3O* + H*", "values": "as above"}, {"step": "CH3OH* + O* → CH3O* + OH*", "rev-vdW-DF2": [-0.46, 11.4, 11.5, 11.6], "r²SCAN+rVV10": [-0.53, 0.15, 11.6, 11.7, 11.7], "optB88-vdW": [-0.47, 0.19, 11.2, 11.3, 11.4], "RPBE": [-0.18, 0.4, 9.0, 9.5, 9.9], "bonds_at_the_saddle": "O–H 1.23 Å, H–O 1.19 Å", "log10_prefactor": 13.0}, {"step": "CH3OH* → CH3OH(g)", "rev-vdW-DF2": [0.84, 0.84, 7.7, 9.1, 10.0], "r²SCAN+rVV10": [0.96, 0.96, 6.4, 8.0, 9.1], "optB88-vdW": [0.87, 0.87, 7.4, 8.8, 9.8], "RPBE": [0.27, 0.27, 13.0, 13.1, 13.1], "log10_prefactor": 16.5}]}, "the_precursor_alone": {"about": "One dose and purge of the precursor on the clean face at 400 °C, in rev-vdW-DF2's simulation.", "gases_given_off_less_taken_up_per_nm2": {"MoO2I2(g)": -11, "MoOI3(g)": 7.0, "I2(g)": 0.067, "MoOI2(g)": 0.014}, "left_on_each_nm2": {"O*": 14}, "doubt": "For its gases to leave at 400 °C, the model's crowding has to weaken their binding: MoOI3's by at least 4.2 eV. On a real face they may stay, or react in another way.", "one_of_its_routes": "MoO2I2(g) → 1/3 Mo(s) + 2/3 MoOI3(g) + 4/3 O*", "steps": [{"step": "MoO2I2(g) → MoO2I2*", "values": "as above"}, {"step": "MoO2I2* → MoOI2* + O*", "times": "2/3", "values": "as above"}, {"step": "MoO2I2* → MoO2* + 2 I*, with no saddle by assumption", "times": "1/3", "values": "as above"}, {"step": "MoOI2* + I* → MoOI3*", "times": "2/3", "rev-vdW-DF2": [0.24, 0.45, 7.8, 8.6, 9.2], "r²SCAN+rVV10": [0.24, 0.51, 7.1, 8.1, 8.7], "optB88-vdW": [0.25, 0.44, 7.9, 8.7, 9.3], "RPBE": [0.32, 0.48, 7.4, 8.3, 9.0], "bonds_at_the_saddle": "Mo–I 3.12 Å", "log10_prefactor": 12.5}, {"step": "MoOI3* → MoOI3(g)", "times": "2/3", "rev-vdW-DF2": [6.97, 6.97, -54.2, -41.4, -32.4], "r²SCAN+rVV10": [7.53, 7.53, -60.1, -46.3, -36.6], "optB88-vdW": [6.79, 6.79, -52.3, -39.8, -31.1], "RPBE": [4.58, 4.58, -28.7, -20.4, -14.5], "log10_prefactor": 19.9}, {"step": "MoO2* → MoO* + O*", "times": "1/3", "values": "as above"}, {"step": "MoO* → Mo(s) + O*, as at a kink, with no saddle by assumption", "times": "1/3", "values": "as above"}]}, "by_thermodynamics": {"about": "Each reactant's most favourable overall reaction by itself or with the film, whatever its rate, among the calculated solids and this network's gases, by rev-vdW-DF2's free energy at 300 °C.", "MoO2I2": {"reaction": "Mo(s) + MoO2I2(g) → MoI2(s) + MoO2(s)", "electronic energy, and free energy at 200, 300 and 400 °C with each gas at 1 bar, in eV": {"rev-vdW-DF2": [-2.69, -1.48, -1.24, -1.01], "r²SCAN+rVV10": [-3.13, -1.92, -1.68, -1.45], "optB88-vdW": [-2.95, -1.74, -1.5, -1.27], "RPBE": [-0.73, 0.47, 0.71, 0.95]}, "agreement": "The functionals disagree on the sign at 300 °C, where they differ by up to 2.39 eV, or 186% of its mean size."}, "O2": {"reaction": "Mo(s) + O2(g) → MoO2(s)", "electronic energy, and free energy at 200, 300 and 400 °C with each gas at 1 bar, in eV": {"rev-vdW-DF2": [-6.27, -5.32, -5.13, -4.94], "r²SCAN+rVV10": [-6.48, -5.53, -5.34, -5.15], "optB88-vdW": [-6.56, -5.61, -5.42, -5.23], "RPBE": [-5.19, -4.23, -4.04, -3.86]}, "agreement": "The functionals agree on the sign at 300 °C, where they differ by up to 1.38 eV, or 28% of its mean size."}, "CH3OH": {"reaction": "5/2 Mo(s) + CH3OH(g) → Mo2C(s) + 1/2 MoO2(s) + 2 H2(g)", "electronic energy, and free energy at 200, 300 and 400 °C with each gas at 1 bar, in eV": {"rev-vdW-DF2": [-1.41, -2.13, -2.19, -2.26], "r²SCAN+rVV10": [-1.32, -2.03, -2.09, -2.16], "optB88-vdW": [-1.53, -2.25, -2.31, -2.38], "RPBE": [-0.63, -1.35, -1.41, -1.48]}, "agreement": "The functionals agree on the sign at 300 °C, where they differ by up to 0.90 eV, or 45% of its mean size."}}, "decomposition_in_the_gas": {"method": "Single points in Gaussian bases in our DFT code, on PBE0-D3(BJ) structures, for the single steps that a search with the learned potential OrbMol-v2 found likeliest. Saddles have transition-state theory's rates, and bonds that break without one a ceiling, from rejoining at every collision. The rates are for 10 Pa of the vapour in 100 Pa of N2, and are forward ones alone, so less is lost where the products rejoin. Surfaces, chains and routes of several steps aren't counted, and can be far faster. Against 5 measured rates of silanes' and aluminium alkyls' eliminations at high pressure, the rates were off by a mean factor of 18.1 in ωB97M-V, 19.8 in PBE0-D3(BJ) and 86.0 in r²SCAN-D4. As free-energy barriers, in ωB97M-V, 8 differences between them of over 0.2 eV (0.68 on average) were 29% off, and 100% had the right sign. So ωB97M-V missed our pass mark (tenfold, with differences under 50% off and 85% right in sign). No transition metal's rate was checked, nor the slowing at low pressure. These rates aren't in the simulation.", "MoO2I2": {"fastest_at_400_°C": "MoO2I2 → MoO2I + I", "log10 of a ceiling on the calculated channels' forward rate per second at 200, 300 and 400 °C": {"ωB97M-V": [-12.8, -8.4, -5.3], "PBE0-D3(BJ)": [-15.4, -10.5, -7.0], "r²SCAN-D4": [-16.6, -11.4, -7.8], "ωB97M(2)": [-16.1, -11.0, -7.5], "CCSD(T)": [-15.3, -10.3, -6.9]}}, "O2": {"fastest_at_400_°C": "O2 → 2 O", "log10 of a ceiling on the calculated channels' forward rate per second at 200, 300 and 400 °C": {"ωB97M-V": [-48.3, -38.7, -32.0], "PBE0-D3(BJ)": [-49.1, -39.4, -32.5], "r²SCAN-D4": [-51.4, -41.2, -34.1], "ωB97M(2)": [-47.9, -38.4, -31.7], "CCSD(T)": [-45.8, -36.6, -30.2]}}, "CH3OH": {"fastest_at_400_°C": "CH3OH → CH3 + OH", "log10 of a ceiling on the calculated channels' forward rate per second at 200, 300 and 400 °C": {"ωB97M-V": [-27.2, -20.1, -15.0], "PBE0-D3(BJ)": [-26.3, -19.3, -14.4], "r²SCAN-D4": [-24.5, -17.9, -13.2], "ωB97M(2)": [-27.5, -20.3, -15.2], "CCSD(T)": [-26.8, -19.7, -14.8]}}}}, "simulated_growth": {"about": "Simulated every 25 °C. Growth is the metal's atoms a nm² in the last cycle, and counts from 0.15. It's unlimited, as in chemical vapour deposition, if it's over 30 or if a dose of the precursor by itself still deposits over a quarter as much after 200 to 1,900 s of it, on the shared steps, which lack any traps or routes that this cycle's add. That deposit may then still be changing, by tenfold or more. What one reactant deposits otherwise is named at about that share, and etching is a net loss of the metal. Such rates assume an endless supply of gas. Self-limited growth needn't be saturated, since the cycle may clear the residues that stop a reactant by itself. A window is where growth is self-limited, the metal's share of the deposit is within 9 at.% of the film's, the precursor doesn't go on depositing with its residues, and no foreign solid is named. One is named only if it's favoured at the end of every dose (in unlimited growth, of the precursor's), among the elements and the incomplete set of compounds, nearly all binary, that were calculated. The face also has to hold over one atom a nm² of each of its foreign elements, even if only in whole ligands, so a solid may be favoured within a window too. Of several, the one that gains most for each of its atoms is named, though another may be more stable. All four functionals put every checked deposition from a halide, a carbonyl or RuO4 too far uphill, by about half of its enthalpy's mean size, so a lack of growth, or etching, may be false even where they agree.", "doubt": "In rev-vdW-DF2 MoO2I2's dose is over 10,000 times its vapour pressure at 50 to 75 °C, so it would probably just condense there. The model doesn't let it, so any growth there may be false. Near or below the simulated amounts of O*, DFT's layers rebuild the face or react, so their saturation is unsure, and a real face may go on reacting.", "rev-vdW-DF2": {"outcomes": {"50 to 650 °C": "no growth of Mo, with solid MoO2 favoured"}, "°C": [100, 150, 200, 250, 300, 350, 400], "Mo in a cycle": [0, 0, 0, 0, 0, 0, 0], "Mo from the precursor alone": [0, 0, 0, 0, 0.0086, 0, 0], "at_400_°C_where_the_cycles_give_no_growth": {"left_on_each_nm2": {"O*": 15}}}, "r²SCAN+rVV10": {"outcomes": {"50 to 650 °C": "no growth of Mo, with solid MoO2 favoured"}, "°C": [100, 150, 200, 250, 300, 350, 400], "Mo in a cycle": [0, 0, 0, 0, 0, 0, 0], "Mo from the precursor alone": [0, 0, 0, 0.027, 0, 0, 0], "at_400_°C_where_the_cycles_give_no_growth": {"left_on_each_nm2": {"O*": 15}}}, "optB88-vdW": {"outcomes": {"50 to 650 °C": "no growth of Mo, with solid MoO2 favoured"}, "°C": [100, 150, 200, 250, 300, 350, 400], "Mo in a cycle": [0, 0, 0, 0, 0, 0, 0], "Mo from the precursor alone": [0, 0, 0.012, 0.025, 0, 0, 0], "at_400_°C_where_the_cycles_give_no_growth": {"left_on_each_nm2": {"O*": 16}}}, "RPBE": {"outcomes": {"50 to 650 °C": "no growth of Mo, with solid Mo4O11 favoured"}, "°C": [100, 150, 200, 250, 300, 350, 400], "Mo in a cycle": [0, 0, 0, 0, 0, 0, 0], "Mo from the precursor alone": [0, 0, 0, 0, 0, 0, 0], "at_400_°C_where_the_cycles_give_no_growth": {"left_on_each_nm2": {"O*": 14}}}, "rev-vdW-DF2, if every adsorbate crowds every other": {"50 to 650 °C": "no growth of Mo, with solid MoO2 favoured"}, "rev-vdW-DF2, if a metal atom can join or leave the film with one halogen, as at a kink": {"50 to 650 °C": "no growth of Mo, with solid MoO2 favoured"}}, "one_simulated_cycle": {"about": "Cycle 21 of rev-vdW-DF2's simulation at 400 °C, on each nm². Only the largest amounts are given.", "doses": [{"dose": "MoO2I2", "gases_given_off_less_taken_up": {"O2(g)": 0.0087}, "left_after_its_purge": {"O*": 15}}, {"dose": "O2", "gases_given_off_less_taken_up": {"O2(g)": -0.049}, "left_after_its_purge": {"O*": 15}}, {"dose": "CH3OH", "gases_given_off_less_taken_up": {"O2(g)": 0.04}, "left_after_its_purge": {"O*": 15}}]}, "simulated_window_up_to_400_°C": {"rev-vdW-DF2": "none", "r²SCAN+rVV10": "none", "optB88-vdW": "none", "RPBE": "none", "agreement": "No functional has one.", "rev-vdW-DF2, if every adsorbate crowds every other": "none", "rev-vdW-DF2, if the steps whose tops weren't found have no barrier": "none", "rev-vdW-DF2, if a metal atom can join or leave the film with one halogen, as at a kink": "none"}}